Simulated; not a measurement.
{"guest": "W", "face": "C54-TiSi₂(111)", "about": "W in place of Ti, from the face inwards. That bears on whether it gathers at the face of a growing film of TiSi2, or is buried in it. The face was cut from the crystal with a = 4.81, b = 8.27, c = 8.54 Å, with Si outermost.", "method": "Plane-wave PAW DFT in VASP 6.6.1, with its usual datasets at 450 eV. rev-vdW-DF2 made the structures, from the proposals of the learned potential PET-MAD. RPBE, BEEF-vdW and r²SCAN+rVV10 are single points on those, with all lengths scaled to each one's own lattice. The face is an ideal one, in a small cell with no other defect, and energies are electronic unless they say otherwise. The slab is Ti18Si36, 10.6 Å thick with its lowest 15 atoms held, in a cell of 0.68 nm² by 24.4 Å. Its k-mesh is 3×2 shifted for structures and 5×4 shifted for energies, which are extrapolated from a Gaussian smearing of 0.2 eV, and have a dipole correction. The slab's runs have no spin, and each state was tested for a magnet from one start in rev-vdW-DF2. As the clean slab relaxed, an atom moved by 1.07 Å from the ideal cut. Against rev-vdW-DF2's, lengths are +0.7% in RPBE, -0.1% in BEEF-vdW, -0.4% in r²SCAN+rVV10. The guest is counted from solid W, and the atom that it replaces from solid Ti, which needn't be in equilibrium with this compound.", "search": "One Ti atom was replaced in each of 3 of its planes. At each site, PET-MAD relaxed 32 starts up to 1.5 Å off the site, and DFT the lowest one or two that stayed within 2.4 Å of it and left the other atoms on theirs. Any structure in which whole planes of the film had slid was set aside, even if lower, since these values are for the unfaulted film. The guest may be lower between the atoms, on top of the face, or where a neighbour has filled the site, none of which is sought here, and nor is any barrier.", "known_errors": ["Our check against measurements, mostly quoted ones, had only lone atoms in pure metals, with no halogen and only two on a lattice site. It added the interstitials' zero-point energies. For the deepest H's energy against the enthalpy of solution in the bulk, in 14 cases (H), rev-vdW-DF2 was off by a mean 0.11 eV (24% of their mean size), and by 21% in the changes between them, which met our mark. The first figure is 42% in RPBE, 52% in BEEF-vdW and 23% in r²SCAN+rVV10. For the face's state against the deepest, beside the enthalpy of segregation, in 15 cases (C, S, Si and H), rev-vdW-DF2 was off by a mean 0.29 eV (23% of their mean size), and by 56% in the changes between them, which missed our mark. The first figure is 25% in RPBE, 25% in BEEF-vdW and 30% in r²SCAN+rVV10. Those on a lattice site were off by 0.70 eV (50%) and 0.75 eV (79%), against measurements that we had marked beforehand as weak.", "In random samples, the differences between a case's states and tops moved by a mean 0.01 eV (1% of their mean size) and at most 0.10 eV, in 174 cases, with two more k-points each way in rev-vdW-DF2. Lone atoms' formation energies then moved by a mean 0.01 eV (1% of their mean size) and at most 0.14 eV, in 171 cases. The Bader charges' grid wasn't tested.", "Our DFT code, a second code with its own datasets, differed on the energies between states and tops by a mean 0.02 eV (1% of their mean size) and at most 0.14 eV, in 122 cases, and in r²SCAN+rVV10 by a mean 0.02 eV (1% of their mean size) and at most 0.15 eV, in 122 cases. It didn't repeat the formation energies.", "On lattice sites, a larger slab moved those differences in rev-vdW-DF2 by a mean 0.11 eV (13% of their mean size) and at most 0.53 eV, in 18 cases, and the formation energies by a mean 0.09 eV (5% of their mean size) and at most 0.59 eV, in 20 cases.", "Between the atoms, a larger slab moved those differences in rev-vdW-DF2 by a mean 0.08 eV (4% of their mean size) and at most 0.37 eV, in 9 cases, and the formation energies by a mean 0.05 eV (4% of their mean size) and at most 0.20 eV, in 9 cases.", "With three times the starts, on the same potential, 1 of 119 states and 1 of 15 tops were new or over 0.05 eV lower."], "sites": [{"site_under_the_outermost_atoms_Å": 1.0, "the_guest_lies": "in the site", "formation_energy_eV": {"rev-vdW-DF2": 0.83, "RPBE": 0.73, "BEEF-vdW": 0.77, "r²SCAN+rVV10": 0.84, "range": "0.11 eV, 14% of their mean size", "signs": "agree"}, "energy_over_that_at_4.7_Å_eV": {"rev-vdW-DF2": 0.01, "RPBE": 0.0, "BEEF-vdW": 0.04, "r²SCAN+rVV10": 0.02, "range": "0.04 eV, of values near zero", "signs": "too near zero to tell"}, "in_rev-vdW-DF2": {"move_off_the_site_Å": 0.13, "height_over_the_clean_face's_outermost_atoms_Å": -1.1, "nearest_neighbours_Å": {"Si": [2.48, 2.49, 2.53, 2.57, 2.62, 2.63, 2.7, 2.77], "Ti": [3.13, 3.14, 3.19]}, "bader_charge_e": 0.01, "largest_move_of_a_film_atom_Å": 0.11, "it_and_its_neighbours_Å": "W 0.00 0.00 -1.10; Si -1.60 -1.82 -0.55; Si -0.89 -1.02 -3.18; Si -1.56 1.68 -0.01; Si 2.27 1.09 -0.61; Si 0.75 0.94 -3.42; Si 2.01 -1.27 0.02; Si 2.18 -1.00 -2.35; Si -1.52 1.94 -2.37; Ti 0.78 2.97 -1.73; Ti 0.63 -3.01 -1.75; Ti -3.12 -0.02 -1.77"}}, {"site_under_the_outermost_atoms_Å": 1.8, "the_guest_lies": "in the site", "formation_energy_eV": {"rev-vdW-DF2": 1.22, "RPBE": 1.16, "BEEF-vdW": 1.15, "r²SCAN+rVV10": 1.32, "range": "0.17 eV, 14% of their mean size", "signs": "agree"}, "energy_over_that_at_4.7_Å_eV": {"rev-vdW-DF2": 0.4, "RPBE": 0.43, "BEEF-vdW": 0.42, "r²SCAN+rVV10": 0.5, "range": "0.10 eV, 23% of their mean size", "signs": "agree"}, "in_rev-vdW-DF2": {"move_off_the_site_Å": 0.18, "height_over_the_clean_face's_outermost_atoms_Å": -1.93, "nearest_neighbours_Å": {"Si": [2.55, 2.56, 2.58, 2.66, 2.7, 2.73, 2.75, 2.75, 2.91], "Ti": [3.18, 3.19, 3.2]}, "bader_charge_e": 0.14, "largest_move_of_a_film_atom_Å": 0.22, "it_and_its_neighbours_Å": "W 0.00 0.00 -1.93; Si -0.01 -2.07 -3.42; Si -2.33 -0.98 -2.31; Si 1.59 1.98 -2.33; Si 1.46 -1.78 -0.60; Si -2.15 1.00 -0.65; Si 0.77 0.86 -4.40; Si 2.25 -1.02 -3.12; Si -1.50 1.96 -3.15; Si 1.39 1.62 0.04; Ti -1.57 -0.07 -4.69; Ti -0.82 -2.94 -0.98; Ti -0.66 2.99 -1.00"}}, {"site_under_the_outermost_atoms_Å": 4.7, "the_guest_lies": "in the site", "formation_energy_eV": {"rev-vdW-DF2": 0.82, "RPBE": 0.73, "BEEF-vdW": 0.73, "r²SCAN+rVV10": 0.82, "range": "0.09 eV, 12% of their mean size", "signs": "agree"}, "in_rev-vdW-DF2": {"move_off_the_site_Å": 0.02, "height_over_the_clean_face's_outermost_atoms_Å": -4.71, "nearest_neighbours_Å": {"Si": [2.55, 2.56, 2.58, 2.6, 2.63, 2.75, 2.76, 2.78, 2.79, 2.82], "Ti": [3.17, 3.19]}, "bader_charge_e": 0.08, "largest_move_of_a_film_atom_Å": 0.05, "it_and_its_neighbours_Å": "W 0.00 0.00 -4.71; Si 2.37 0.90 -4.40; Si -0.80 -1.00 -6.93; Si 0.05 2.05 -3.15; Si -1.54 -2.06 -4.37; Si -0.74 -0.92 -2.35; Si -2.21 1.00 -3.42; Si -1.49 1.95 -5.97; Si 0.83 0.93 -7.20; Si 2.25 -1.03 -5.98; Si 1.55 -1.97 -3.42; Ti 0.84 2.92 -5.61; Ti -3.06 -0.05 -5.61"}}], "run_times": ["rev-vdW-DF2 single points on a crystal at several volumes in VASP, 3 runs (1 to 6 atoms): 403 to 784 s each on 16 vCPUs (AMD EPYC).", "RPBE single points on a crystal at several volumes in VASP, 3 runs (1 to 6 atoms): 21 to 281 s each on 16 vCPUs (AMD EPYC).", "BEEF-vdW single points on a crystal at several volumes in VASP, 3 runs (1 to 6 atoms): 228 to 917 s each on 16 vCPUs (AMD EPYC, Intel Xeon).", "r²SCAN+rVV10 single points on a crystal at several volumes in VASP, 3 runs (1 to 6 atoms): 94 to 1,004 s each on 16 vCPUs (AMD EPYC).", "a search with the learned potential PET-MAD, 4 runs (54 atoms): 56 to 70 s each on 16 vCPUs (AMD EPYC, Intel Xeon).", "rev-vdW-DF2 relaxation of a slab in VASP, with the learned potential PET-MAD choosing the steps, 5 runs (54 atoms): 288 to 732 s each on 16 vCPUs (AMD EPYC, Intel Xeon).", "rev-vdW-DF2 single point on a slab in VASP, with Bader's charges by critic2, 4 runs (54 atoms): 514 to 1,215 s each on 16 vCPUs (AMD EPYC, Intel Xeon).", "RPBE, BEEF-vdW and r²SCAN+rVV10 single points on a slab in VASP, 4 runs (54 atoms): 1,650 to 4,100 s each on 16 vCPUs (AMD EPYC, Intel Xeon).", "rev-vdW-DF2 test for spin in VASP, 4 runs (54 atoms): 778 to 1,515 s each on 16 vCPUs (AMD EPYC)."]}